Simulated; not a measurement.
{"formula": "VSbS2", "space_group": "C2/c", "property": "relaxed structure and formation energy", "method": {"name": "r²SCAN", "program": "dft", "known_error": "On magnetic metals in our tests, it missed measured formation enthalpies by 0.08 eV per atom and volumes by 2% on average. Its competing phases and elements may have used any of our builds. Put on one zero, their energies agreed within 0.13 meV per atom in nine of ten, but about one magnetic run in fifty ended in another state."}, "notes": ["A learned potential took the relaxation's first steps, and DFT finished it. No distortion of lower symmetry was looked for, except any that an order of spins or orbitals brings, so the crystal may be unstable against one.", "The values with spin–orbit coupling rest on a further run, with no atom moved and the spins started along c. All the others leave it out.", "The hull is built from a list of measured and predicted phases of these elements, in the same method. Most of those were relaxed by a learned potential and then loosely by DFT, which in a few left the potential's cell as it was.", "In our tests the cohesive energies of 22 transition metals missed by 0.4 eV per atom on average, and a compound carries its elements' errors in proportion.", "The states at the Fermi level are averaged over about 0.1 eV.", "The formation energy is relative to bcc V, rhombohedral Sb and orthorhombic S₈.", "Our list of phases has no other structure of this formula, so none was compared.", "Without a U, r²SCAN can turn an insulating sulfide or selenide with moments into a metal, as r²SCAN did GaV₄S₈ in our tests, though most such metals had no gap in HSE06 either.", "r²SCAN can give a metal moments that are too large, or that the real one lacks, and can choose the wrong order."], "caution": "Some of these results are doubtful; see the notes after them.", "values": {"formation_energy_eV_per_atom": -0.763, "energy_above_hull_meV_per_atom": 83, "cohesive_energy_eV_per_atom": 4.04, "band_gap_eV": 0.0, "states_at_fermi_level_per_eV_per_atom": 0.36, "unenhanced_sommerfeld_coefficient_mJ_per_K2_per_mol_of_atoms": 0.85, "density_g_per_cm3": 4.74, "volume_Å3_per_atom": 20.76, "magnetic_order": "antiferromagnetic", "kind_of_order_is_decided_in_this_method": true, "net_moment_μB_per_formula_unit": 0.0, "formation_energy_with_spin_orbit_eV_per_atom": -0.761, "band_gap_with_spin_orbit_eV": 0.0, "states_at_fermi_level_with_spin_orbit_per_eV_per_atom": 0.36, "dimensions_of_bonding": 3, "is_polar": false, "nearest_neighbours_Å": {"V–S": 2.38, "Sb–S": 2.72}, "neighbours": {"V": "6 S (2 at 2.38, 2 at 2.41 and 2 at 2.45 Å) and 2 V at 3.35 Å [VS₆ octahedron]", "Sb": "2 S at 2.72 Å (166° apart) and 2 Sb at 3.18 Å [2 more S at 4.05 Å]", "S": "3 V (1 at 2.38, 1 at 2.41 and 1 at 2.45 Å) and 1 Sb at 2.72 Å"}, "lowest_mixture_of_other_formulas": [{"formula": "VSbS3", "space_group": "Pnma", "share_of_atoms": 0.5, "formation_energy_eV_per_atom": -0.779, "structure_is_by_analogy": true}, {"formula": "V3S4", "space_group": "C2/m", "share_of_atoms": 0.35, "formation_energy_eV_per_atom": -1.304, "structure_is_from": "the Materials Project"}, {"formula": "Sb", "share_of_atoms": 0.15}], "energy_above_that_mixture_meV_per_atom": 83}, "structure": {"cell": {"a": 16.488, "b": 3.354, "c": 6.075, "beta": 98.66}, "sites": [["V", "4c", 0.25, 0.25, 0], ["Sb", "4e", 0, 0.1425, 0.25], ["S", "8f", 0.1656, 0.2438, 0.2985]], "relaxed_in": "r²SCAN", "before_relaxation": {"source": "a calculated one from the Alexandria database", "space_group": "C2/c", "cell": {"a": 16.858, "b": 3.281, "c": 5.838, "beta": 96.78}, "sites": [["V", "4c", 0.25, 0.25, 0], ["Sb", "4e", 0, 0.1736, 0.25], ["S", "8f", 0.1655, 0.2469, 0.3026]]}}, "notes_on_the_results": {"notes": ["Through its 6 S, V shares edges with 6 V. That count leaves out Sb.", "Against the structure on which the magnetic orders were first compared, the lowest one's relaxation strains the crystal by up to 3.0% and shifts atoms by up to 0.05 Å."]}, "run_times": {"relaxation_and_ground_state": ["The learned potential PET-OMat, first guess at the structure, which DFT may not use (8 atoms): 7 s on 4 vCPUs (AMD EPYC).", "r²SCAN single point, 2 runs (8 atoms): 10 s (225 k-points, light settings) and 13 s (60 k-points, spin-polarised) on 4 vCPUs (AMD EPYC).", "r²SCAN single point, 17 runs (spin-polarised): from 8 s (8 atoms, 225 k-points, light settings) to 57 s (32 atoms, 72 k-points, light settings) on 16 vCPUs, summing to 5.8 min.", "r²SCAN relaxation, 7 runs (spin-polarised): from 19 s (8 atoms, 240 k-points, 5 steps) to 61 s (8 atoms, 540 k-points, 6 steps) on 16 vCPUs, summing to 4.0 min.", "r²SCAN single point with band energies (8 atoms, 576 k-points, bands at 754 k-points, spin-polarised): 47 s on 16 vCPUs (AMD EPYC).", "r²SCAN single point with density of states (8 atoms, 135 k-points, 1,080-point k-mesh for the density of states, spin-polarised): 18 s on 16 vCPUs (AMD EPYC).", "r²SCAN+SOC single point with density of states (8 atoms, 135 k-points, 1,080-point k-mesh for the density of states): 45 s on 16 vCPUs (AMD EPYC).", "Together these used 3.1 vCPU-hours."]}}